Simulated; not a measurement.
{"formula": "VRh2Au2", "space_group": "I4/mmm", "property": "magnetic ordering temperature, exchange couplings and magnons", "method": {"name": "r²SCAN linear response, with a classical Monte Carlo", "program": "The DFT code and UppASD 6.0.2"}, "notes": ["The spins are turned slightly, with all the electrons free to relax, and the energy is mapped on E = −Σ J e·e over pairs of unit vectors, so a positive J favours parallel spins.", "The model leaves out anisotropy, which can hold a collinear order against a small gain.", "The Curie–Weiss temperature is much rougher than an ordering temperature, and can have the wrong sign where couplings compete.", "A coupling's neighbours are the number of such pairs that an atom of its first site has, on average.", "The values leave out spin–orbit coupling.", "The remaining notes are on the crystal's structure and ground state.", "r²SCAN can give a metal moments that are too large, or that the real one lacks, and can choose the wrong order."], "caution": "Some of these results are doubtful; see the notes after them.", "structure": {"cell": {"a": 2.797, "c": 19.433}, "sites": [["V", "2a", 0, 0, 0], ["Rh", "4e", 0, 0, 0.4155], ["Au", "4e", 0, 0, 0.1932]], "relaxed_in": "r²SCAN", "starting_structure": "a calculated one from the Alexandria database"}, "values": {"curie_temperature_K": null, "mean_field_temperature_K": 295, "curie_weiss_temperature_K": 293, "model_keeps_the_order": false, "magnon_bandwidth_meV": null, "mean_spins_with_what_they_induce_μB": {"V": 0.84}, "chief_couplings": [{"pair": "V–V", "distance_Å": 2.8, "neighbours": 4, "J_meV": 21.3}, {"pair": "V–V", "distance_Å": 3.96, "neighbours": 4, "J_meV": 1.2}, {"pair": "V–V", "distance_Å": 5.59, "neighbours": 4, "J_meV": 0.8}, {"pair": "V–V", "distance_Å": 6.25, "neighbours": 8, "J_meV": -1.4}, {"pair": "V–V", "distance_Å": 8.39, "neighbours": 4, "J_meV": -2.8}, {"pair": "V–V", "distance_Å": 12.69, "neighbours": 16, "J_meV": 0.25}]}, "ground_state": {"method": "r²SCAN", "program": "dft", "energy_above_hull_meV_per_atom": 78, "magnetic_order": "ferromagnetic", "kind_of_order_is_decided_in_this_method": false}, "notes_on_the_results": {"notes": ["In this calculation it is a metal.", "All of one atom's couplings add up to: V +75.8 meV. The model fades them out between 12 and 24 Å, and each sum is of the faded ones, though the chief couplings are given whole.", "Cooled in UppASD, the model ends in a spiral with a period of about 44 Å, 0.20 meV per spin below this order. That gain is 0.5% of the cooled state's energy. In that state the V–V pairs at 2.80 Å that are parallel in this order have a mean cosine of +0.96, and the V–V pairs at 8.39 Å that are parallel in this order have a mean cosine of +0.65.", "In a classical Monte Carlo (UppASD) the cooled state orders at 57 K, against 295 K in mean field. Since that state isn't the collinear order that was calculated, only the mean-field figure, which is nearly the same for both, is given as a value. Moments this small change their size as they turn, which the model leaves out, so the temperatures may be wrong by a factor of two or more.", "The response is on a k-mesh of 1,323 points, with a smearing of 0.1 eV.", "A metal's distant couplings converge slowly. In our test on 142 metals of up to 16 atoms, by the force theorem, a k-mesh 1.5 times as fine, with the couplings faded out by 36 Å, changed the mean-field temperature by a median 1%. It changed those stiffnesses and magnon speeds that we would give as values by a median 3%, and one in ten by over 14%, and it reversed the order's stability against small turns in 9 of the metals.", "The remaining notes are on the crystal's structure and ground state.", "The magnetic order is undecided, since the lowest states are too close to rank with confidence."]}, "run_times": {"this_property": ["r²SCAN single point (5 atoms, 200 k-points, spin-polarised, light settings): 8 s on 4 vCPUs (Intel Xeon).", "r²SCAN single point with exchange couplings (5 atoms, 1,323 k-points, spin-polarised): 5.7 min on 4 vCPUs (Intel Xeon).", "UppASD, classical Heisenberg Monte Carlo temperature scan with the model's ground state (1 spin and 389 couplings per cell, supercells of some thousands of spins): 32 min on 2 vCPUs (AMD EPYC).", "Together these used 87 vCPU-minutes."]}}